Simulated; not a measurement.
{"formula": "PdGeIrO6", "space_group": "P-31c", "property": "a calculation that gave no result", "of": {"calculation": "magnetocrystalline anisotropy", "settings": {"functional": "r2SCAN", "self-consistent": false}}, "method": {"name": "magnetocrystalline anisotropy, for the crystal as relaxed in r²SCAN", "program": "dft"}, "notes": ["The remaining notes are on the crystal's structure and ground state.", "Without a U, r²SCAN can turn an insulating oxide or halide with moments into a metal.", "The magnetic orders were compared without spin–orbit coupling, which is strong on Ir, and can change which is lowest.", "r²SCAN can give a metal moments that are too large, or that the real one lacks, and can choose the wrong order."], "caution": "The crystal's structure or ground state is in some doubt; see the notes after the results.", "structure": {"cell": {"a": 4.998, "c": 8.612}, "sites": [["Pd", "2b", 0, 0, 0], ["Ge", "2c", "1/3", "2/3", 0.25], ["Ir", "2d", "2/3", "1/3", 0.25], ["O", "12i", 0.0095, 0.3587, 0.1296]], "relaxed_in": "r²SCAN", "starting_structure": "a calculated one from the Alexandria database"}, "ground_state": {"method": "r²SCAN", "program": "dft", "energy_above_hull_meV_per_atom": 114, "magnetic_order": "ferromagnetic"}, "notes_on_the_results": {"notes": ["The anisotropy is not settled, since the spins' response to spin–orbit coupling could not be solved.", "The remaining notes are on the crystal's structure and ground state.", "The Pd and Ir ions lie on a symmetry axis and, by a rough count from the net moment, may have their d level partly filled, and no run started from a Jahn–Teller distortion that alternates from ion to ion. So r²SCAN could have missed a gap that needs such a distortion, or an order of the orbitals or charges.", "Spin–orbit coupling takes the ground state's density of states at the Fermi level from 0.29 to 0.36 per eV per atom."]}, "run_times": {"this_calculation": ["r²SCAN single point with force-theorem magnetic anisotropy, stopped by an error (18 atoms, 320 k-points, spin-polarised): 26 s on 16 vCPUs (AMD EPYC)."]}}